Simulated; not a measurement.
{"formula": "NiCu3", "space_group": "Pm-3m", "property": "optical response and colour of a metal", "method": {"name": "r²SCAN", "program": "dft", "known_error": "In our tests on 21 metals, its reflectance near 633 nm missed the measured one by 4 percentage points in the median, but by 19 to 28 in copper, TiN and AuAl₂, and in an earlier test by 38 in VN."}, "notes": ["The spectrum is that of independent particles, without local fields or spin–orbit coupling. The free electrons' damping isn't calculated, but taken as 0.1 eV. The transitions between bands are smeared by 0.1 eV, and their lifetimes, which would smooth peaks and dips, are left out.", "A reflectance is a flat surface's at normal incidence, and the colour is that of its mirror reflection in daylight. They and ε are means over polarisations. The film is free-standing and has that mean ε, and the sunlight is AM1.5G. The sphere is far smaller than the wavelength, and a value for a range is a mean over photon energy. The dip is the lowest clear local minimum from 390 to 750 nm, and its place is only rough.", "r²SCAN puts the filled d bands of Cu too high, so any transitions from them begin too low, in a true metal by some tenths of an eV.", "The lowest plasmon is taken as the first energy at which ε₁ rises through zero with an ε₂ under 2, or under 5 if that zero is sharp. The strongest peak of energy loss can lie far higher."], "structure": {"cell": {"a": 3.544}, "sites": [["Ni", "1a", 0, 0, 0], ["Cu", "3c", 0, 0.5, 0.5]], "relaxed_in": "r²SCAN", "starting_structure": "an ordered model of a disordered alloy, made by putting other elements into a structure from the Materials Project or the Crystallography Open Database and relaxing it with the learned potential PET-OMat"}, "values": {"unscreened_plasma_energy_of_free_electrons_eV": 6.22, "lowest_plasmon_eV": 5.44, "interband_onset_eV": null, "reflectance_percent": {"450 nm": 61, "550 nm": 64, "633 nm": 61, "650 nm": 61}, "permittivity_at_633_nm": {"ε1": -6.3, "ε2": 20}, "dip_in_reflectance": {"wavelength_nm": 650, "reflectance_percent": 60}, "interband_ε2": {"0.5 eV": 24, "0.75 eV": 50, "1 eV": 41, "1.25 eV": 27, "1.5 eV": 20, "2 eV": 20, "3 eV": 9.5, "5 eV": 8.2}, "plasmonic_quality_−ε1/ε2_at_633_nm": 0.31, "colour_CIELAB": {"L*": 84, "a*": -4, "b*": 2, "C*": 4}, "sunlight_absorbed_by_an_opaque_piece_percent": 32, "daylight_through_a_10_nm_film_percent": 22, "absorption_of_a_small_sphere_in_water_um2_per_um3": {"400 to 700 nm": 18, "700 to 1350 nm": 4.7}, "mean_interband_ε2_from_800_to_2500_nm": 35}, "ground_state": {"method": "r²SCAN", "program": "dft", "energy_above_hull_meV_per_atom": 32, "magnetic_order": "none"}, "notes_on_the_results": {"notes": ["The mean ε₁ first rises through zero at 4.74 eV, but with an ε₂ of 5.0 that is too damped to count as a plasmon. The lowest zero that is sharp, or has little loss, is the plasmon at 5.44 eV.", "Up to 8 eV, the mean ε₂ of the transitions between bands has local peaks of 51 at 0.8 eV, 8.1 at 5.0 eV and 7.4 at 5.7 eV. It is already over 1 at 0.3 eV, the lowest energy that is looked at, so no onset is given. A clear window, in which it stays under 1 just above the plasmon, is looked for only where the plasmon lies under 5 eV.", "Between 0.5 and 5 eV, a small sphere of it in water absorbs with its most prominent peak at 4.20 eV, where its cross-section for each volume is 79 μm² per μm³ and ε is −1.9 + 5.2i. The sphere's plasmon needs ε₁ near −3.5 and a small ε₂.", "The remaining notes are on the crystal's structure and ground state.", "Another structure of this formula, one built by analogy with a form of PdCu₃, in space group P4/mmm, lies 6 meV per atom below the crystal."]}, "run_times": {"this_property": ["r²SCAN single point with independent-particle optics (4 atoms, 1,372 k-points, 21 empty bands): 81 s on 4 vCPUs (AMD EPYC)."]}}